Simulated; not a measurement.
{"formula": "HfZrMoAu", "space_group": "P4mm", "property": "Mössbauer parameters", "of": {"nucleus": "197Au"}, "method": {"name": "r²SCAN", "program": "dft", "known_error": "Those of linear gold(I) were 11 to 38% too small, and those of square-planar gold(III) up to 1.9 mm/s off, most of all where the measured one is near zero."}, "notes": ["Spin–orbit coupling is left out, which can move the gradients at and beside Hf and Au. In our tests it moved some heavy elements' by next to nothing, and Bi's in Bi₂Se₃ by over half.", "The line was fitted to shifts from −1.47 to +2.45 mm/s, so one outside that range may be further off."], "values": {"sites": {"Au": {"isomer_shift_mm_per_s": null, "quadrupole_splitting_mm_per_s": -2.48, "Vzz_1e21_V_per_m2": -23.4, "asymmetry": 0, "Vzz_axis": "along c (towards a neighbouring Mo)"}}}, "structure": {"cell": {"a": 3.398, "c": 6.566}, "sites": [["Hf", "1a", 0, 0, 0], ["Zr", "1a", 0, 0, 0.4703], ["Mo", "1b", 0.5, 0.5, 0.2333], ["Au", "1b", 0.5, 0.5, 0.7394]], "relaxed_in": "r²SCAN", "starting_structure": "a calculated one from the Alexandria database"}, "ground_state": {"method": "r²SCAN", "program": "dft", "energy_above_hull_meV_per_atom": 12, "magnetic_order": "none"}, "notes_on_the_results": {"notes": ["The parameters are for atoms at rest. Velocities are for the γ ray of 77.3 keV. The splitting has the sign of eQVzz, for the ground level's tabulated quadrupole moment Q of +547 mb (Stone, IAEA, INDC(NDS)-0833, 2021).", "At Au the isomer shift comes out as +5.61 mm/s.", "By Löwdin's projections in the DFT code, Au's d orbitals hold 9.53 electrons, and dxy + dx²−y² − (dxz + dyz)/2 − dz² is +0.03, with z along the axis of Vzz. These counts move charge from anions to cations, so they compare only between sites with like neighbours, and to about 0.03 electron. A positive imbalance makes Vzz more positive, but uneven p orbitals, which aren't counted, often outweigh it.", "The isomer shift is against a source in Pt, from the density at the nucleus by a straight line that is fitted to the measured shifts of 12 sites. It misses those by nearly a fifth of their range, so the shift isn't given as a value."]}, "run_times": {"this_property": ["r²SCAN single point with electric field gradients (4 atoms, 12,696 k-points): 5.3 min on 4 vCPUs (Intel Xeon).", "r²SCAN single point with electric field gradients on a coarser k-mesh as a check (4 atoms, 5,202 k-points): 72 s on 4 vCPUs (Intel Xeon).", "r²SCAN single point (4 atoms, 2,744 k-points): 33 s on 4 vCPUs (AMD EPYC).", "Together these used 28 vCPU-minutes."]}}